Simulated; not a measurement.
{"formula": "ZnMnSn2O6", "space_group": "R3", "property": "lattice thermal conductivity", "of": {"temperature_K": 300}, "method": {"name": "the phonons' Boltzmann equation with three-phonon, four-phonon and isotope scattering but none by spins, and wave-like tunnelling between branches, on forces from r²SCAN+U", "program": "The DFT code, phono3py 4.13 and FourPhonon 1.3, with our own scripts for the force constants", "known_error": "In our test of r²SCAN near 300 K on 44 crystals that are bonded in three dimensions, it lay typically 13% above single crystals' measured values and 50% above polycrystals', and one in ten was off by a factor of 2. None of those was a metal or a magnet, or held hydrogen."}, "notes": ["The crystal is taken as perfectly ordered, and any mixing of its elements on one kind of site, as in a solid solution, would usually lower the conductivity, and greatly if their masses differ widely.", "The conductivity is a mean over directions, for the perfect lattice as it is at 0 K, whether or not that survives to this temperature.", "The force constants were fitted to the forces in 70 randomly displaced supercells, with Born charges found by perturbation theory with PBEsol+U, on the crystal as relaxed in that, with a U of 3.9 eV on Mn.", "The strongest bonds set the cubic forces' share, which says little of a loosely held atom.", "The carriers' medians are weighted by the heat that each mode carries, and that of the free path needn't be the product of the other two. These medians follow whichever modes still carry the heat, so more scattering can raise them.", "Branches are counted from the lowest at each wavevector.", "The phonons' mesh has 1,089 wavevectors, and a listed mode's share of the heat is that of all its equivalent wavevectors together. The modes nearest Γ also stand for the longer waves that the mesh misses, so their shares, and those of the lowest frequencies, depend on the mesh.", "Tunnelling between branches is in the conductivity, and is left out of the shares of the heat and of the medians.", "An element's sites are numbered in the order in which the structure lists them.", "The heat capacity and the diffusivity too are the vibrations' alone.", "Wavevectors q are in the reciprocal axes of the conventional cell.", "The values leave out spin–orbit coupling.", "The remaining notes are on the crystal's structure and ground state.", "In our tests on oxides of divalent Mn or Ni, the gap in r²SCAN with a U was mostly too narrow, by up to 1.8 eV.", "r²SCAN+U can choose the wrong magnetic order, or give one to a crystal that really has none."], "structure": {"cell": {"a": 5.34, "c": 14.278}, "sites": [["Zn", "3a", 0, 0, 0], ["Mn", "3a", 0, 0, 0.2718], ["Sn", "3a", 0, 0, 0.4848], ["Sn", "3a", 0, 0, 0.786], ["O", "9b", 0.0058, 0.6978, 0.3885], ["O", "9b", 0.0453, 0.3595, 0.5493]], "relaxed_in": "r²SCAN+U (U = 1.7 eV on Mn)", "starting_structure": "a calculated one, made by putting other elements into a structure from the Materials Project or the Crystallography Open Database and relaxing it with the learned potential PET-OMat"}, "values": {"conductivity_W_per_m_K": 6.2, "conductivity_by_axis_W_per_m_K": {"a": 6.8, "b": 6.8, "c": 5.0}, "isotopically_pure_conductivity_W_per_m_K": 6.3, "conductivity_in_100_nm_grains_W_per_m_K": 3.9, "conductivity_by_axis_within_one_100_nm_grain_W_per_m_K": {"a": 4.4, "b": 4.4, "c": 3.1}, "frequency_below_which_heat_is_carried_in_100_nm_grains_cm-1": {"50%": 76, "90%": 206}, "percent_of_heat_by_the_lowest_three_branches_in_100_nm_grains": 78, "lattice_thermal_diffusivity_mm2_per_s": 2.3, "isochoric_heat_capacity_MJ_per_m3_K": 2.76, "heat_carriers": {"median_free_path_nm": 49, "median_speed_km_per_s": 3.2, "median_lifetime_ps": 12, "percent_of_heat_capacity_that_carries_half_the_heat": 0.64}, "frequency_below_which_heat_is_carried_cm-1": {"50%": 59, "90%": 155}, "percent_of_heat_by_frequency_cm-1": {"0 to 25": 9, "25 to 50": 32, "50 to 75": 22, "75 to 100": 21, "100 to 125": 3, "125 to 150": 3, "150 to 175": 2, "175 to 200": 2, "200 to 225": 2, "over 225": 5}, "percent_of_heat_by_branch": {"1": 17, "2": 46, "3": 22, "4": 1, "5": 1, "6": 2, "7 to 30": 10}, "modes_that_carry_the_most_heat": [{"branch": 3, "at": "q = (1/11, 0, 0)", "equivalent_wavevectors": 6, "frequency_cm-1": 44, "speed_km_per_s": 6.7, "lifetime_ps": 29, "percent_of_heat": 6.9}, {"branch": 2, "at": "q = (1/11, 0, 0)", "equivalent_wavevectors": 6, "frequency_cm-1": 23, "speed_km_per_s": 3.5, "lifetime_ps": 100, "percent_of_heat": 6.5}, {"branch": 2, "at": "q = (0, 1/11, 1/3)", "equivalent_wavevectors": 6, "frequency_cm-1": 35, "speed_km_per_s": 3.4, "lifetime_ps": 83, "percent_of_heat": 5.3}, {"branch": 2, "at": "q = (1/11, 0, 1/3)", "equivalent_wavevectors": 6, "frequency_cm-1": 35, "speed_km_per_s": 3.4, "lifetime_ps": 74, "percent_of_heat": 4.5}, {"branch": 3, "at": "q = (0, 0, 1/3)", "equivalent_wavevectors": 2, "frequency_cm-1": 44, "speed_km_per_s": 5.5, "lifetime_ps": 34, "percent_of_heat": 2.6}, {"branch": 3, "at": "q = (1/11, 0, 1/3)", "equivalent_wavevectors": 6, "frequency_cm-1": 58, "speed_km_per_s": 5.7, "lifetime_ps": 12, "percent_of_heat": 2.0}, {"branch": 2, "at": "q = (1/11, 1/11, 0)", "equivalent_wavevectors": 6, "frequency_cm-1": 39, "speed_km_per_s": 3.3, "lifetime_ps": 40, "percent_of_heat": 1.9}, {"branch": 3, "at": "q = (1/11, 1/11, 0)", "equivalent_wavevectors": 6, "frequency_cm-1": 76, "speed_km_per_s": 6.2, "lifetime_ps": 11, "percent_of_heat": 1.8}], "heat_capacity_weighted_anharmonic_linewidth_percent_of_frequency": 2.3, "cubic_forces_at_classical_thermal_displacements_percent_of_harmonic": 15, "four_phonon_percent_of_heat_carrying_phonons_scattering": 10, "tunnelling_percent_of_conductivity": 5}, "ground_state": {"method": "r²SCAN+U", "program": "dft", "energy_above_hull_meV_per_atom": 33, "magnetic_order": "antiferromagnetic"}, "notes_on_the_results": {"notes": ["The forces are those of the antiferromagnetic state that was calculated, at 0 K. Its spins then have less symmetry than the crystal, so the fit averages the force constants over their domains, and misses the harmonic forces by 0.5%. Heat that the spins carry is left out, and so is their scattering of phonons. That scattering would lower the lattice's part, above all where the spins are disordered. In our test at 300 K, MnF₂, MnO and MnTe, and NiO and Fe₂O₃ with a U, came out at 0.7 to 1.4 times their measured conductivities, but Cr₂O₃ at 3.4 times.", "The conductivity would be 11% higher without four-phonon scattering, and unchanged in the relaxation-time approximation.", "Our own correction for the longest sound waves, which phono3py's mesh samples poorly, gives 13% of the conductivity.", "The grains' walls are taken to scatter every phonon. The conductivity in grains includes 0.32 W/(m K) of tunnelling, which was calculated again with the walls' scattering added to the modes' widths. The values by axis within one grain include tunnelling.", "Tunnelling isn't calculated again for the mean values without four-phonon scattering and with one isotope of each element, but is held at 0.31 W/(m K).", "By the fitted force constants, the lowest optical mode at Γ is 123 cm⁻¹, moving the atoms mostly along c, with 51% of its kinetic energy on Zn, 32% on Sn (21% on Sn1 and 10% on Sn2) and 13% on Mn; and the lowest mode of the waves that double the cell, at q = (0, 0, 3/2), is 64 cm⁻¹, moving the atoms mostly perpendicular to c, with 65% of its kinetic energy on Sn (33% on Sn1 and 33% on Sn2), 20% on O (10% on O2) and 11% on Zn. A mode can be low because its atoms are heavy, so these shares needn't show which atom is held most loosely.", "A separate calculation of its harmonic spectrum, by frozen waves, found no imaginary mode at its own wavevectors."]}, "run_times": {"this_property": ["Drawing of randomly displaced supercells: 2 s on 4 vCPUs (AMD EPYC).", "r²SCAN+U single point, 74 runs (spin-polarised): from 17 s (60 atoms, 9 k-points) to 94 s (100 atoms, 18 k-points) on 16 vCPUs, summing to 47 min.", "PBEsol+U single point (20 atoms, 36 k-points, spin-polarised): 18 s on 4 vCPUs (AMD EPYC).", "PBEsol+U single point, 2 runs (20 atoms, spin-polarised): 34 s (168 k-points) and 69 s (192 k-points) on 16 vCPUs (AMD EPYC).", "PBEsol+U relaxation (20 atoms, 80 k-points, spin-polarised, 5 steps): 30 s on 16 vCPUs (AMD EPYC).", "PBEsol+U single point with band energies, 2 runs (20 atoms, 168 k-points, spin-polarised): 33 s (bands at 14 k-points) and 82 s (bands at 275 k-points) on 16 vCPUs (AMD EPYC).", "PBEsol+U DFPT permittivity and Born charges with their ground state (20 atoms, 96 k-points, further k-points of its own for the field's response, spin-polarised): 3.2 min on 16 vCPUs (AMD EPYC).", "phono3py and FourPhonon, phonon Boltzmann transport with three-phonon scattering and randomly sampled four-phonon processes, after a fit of force constants to given forces (10 atoms, 1,089 three-phonon q-points): 4.5 min on 16 vCPUs (AMD EPYC).", "Together these used 16 vCPU-hours."]}}